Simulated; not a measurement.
{"formula": "MgBeO2", "space_group": "Pna2_1", "property": "point defect", "of": {"defect": "interstitial O"}, "method": {"name": "r²SCAN supercell at one k-point, searched from several starting structures in PBEsol, corrected for its size, and set against HSE06's band edges", "program": "VASP 6.6.1, with our DFT code for the band edges and the permittivity, and pydefect 0.10.1 for the correction"}, "notes": ["Charges from +2 to −2 were calculated, in a supercell of 128 atoms whose images lie 11.1 Å apart. There, at one mean-value k-point, away from Γ, VASP relaxed 16 defect structures with PBEsol, and then, with r²SCAN, the best at each charge that the defect held. A relaxation stops, often at its first step in the second functional, once it is predicted to gain under 4 meV more in the first or 8 meV in the second, and that gain is counted. One that runs out of steps may have up to 50 meV left. The size correction (after Kumagai and Oba) uses a static permittivity of 6.5 to 7.8 by axis.", "Each charge's spin was chosen at a k-point that splits degenerate levels, and in PBEsol unless another came close there, so a higher one may be the true one. Only its likeliest places were calculated, so a lower one may have been missed. Only the nearest neighbours are listed, so longer bonds may be left out.", "The remaining notes are on the crystal's structure and ground state.", "The gap in r²SCAN is typically 20 to 30% too narrow, by our tests."], "caution": "Some of these results are doubtful; see the notes after them.", "values": {"stable_charges": null, "transition_levels": null, "formation_energy_with_fermi_level_at_valence_band_top_eV": null, "formation_energy_with_fermi_level_in_mid_gap_eV": null}, "structure": {"cell": {"a": 5.135, "b": 6.017, "c": 4.679}, "sites": [["Mg", "4a", 0.099, 0.1213, 0], ["Be", "4a", 0.0703, 0.6247, 0.0152], ["O", "4a", 0.0468, 0.5982, 0.3634], ["O", "4a", 0.1083, 0.1504, 0.4261]], "relaxed_in": "r²SCAN", "starting_structure": "a calculated one from the Alexandria database"}, "ground_state": {"method": "r²SCAN", "program": "our DFT code", "energy_above_hull_meV_per_atom": 103, "magnetic_order": "none"}, "notes_on_the_results": {"notes": ["The band edges are HSE06's, by our DFT code, 6.6 eV apart. Aligned by the mean electrostatic potential, HSE06's valence-band top lies 0.84 eV below r²SCAN's, and its conduction-band bottom 0.15 eV above r²SCAN's, whose gap is 5.56 eV with the supercell's settings. Unless it is said below, a deep level stays put while those edges move, so its depth changes by that edge's shift.", "The defect's levels aren't settled, since at a charge of −1 and −2 a run didn't finish or didn't settle.", "The study goes on without counting those runs of the defect, so none of the numbers below is settled. As the Fermi level rises through the gap, the defect's charge goes from +2 to +1, then 0, then −1, then −2. (+2/+1) lies 0.04 eV above the valence-band top and 6.51 eV below the conduction-band bottom. (+1/0) lies 0.94 eV above the valence-band top and 5.61 eV below the conduction-band bottom. (0/−1) lies 3.99 eV above the valence-band top and 2.56 eV below the conduction-band bottom. (−1/−2) lies 4.23 eV above the valence-band top and 2.32 eV below the conduction-band bottom.", "At a charge of −2, it has 2 Be at 1.64 to 1.80 Å and 3 Mg at 1.86 to 2.02 Å, and one Be atom has moved 0.8 Å towards it. At a charge of −1, with one unpaired electron and 88% of the atoms' spin on two O, it has 1 Be at 1.57 Å and 2 Mg at 1.91 to 2.01 Å, and one O atom has moved 1.2 Å away from it. At a charge of 0, it has 1 O at 1.47 Å and 1 Be at 1.65 Å, and one O atom has moved 0.8 Å away from it. At a charge of +1, with one unpaired electron and 77% of the atoms' spin on three O, it has 1 O at 1.37 Å, and one O atom has moved 0.8 Å away from it. At a charge of +2, with two unpaired electrons and 50% of the atoms' spin on two O, it has 1 O at 1.33 Å, and one O atom has moved 0.7 Å away from it.", "Formation energy, not settled: 2.73 eV with the Fermi level in mid-gap (1.75 eV at the valence-band top and −2.15 eV at the conduction-band bottom), under the conditions of growth that favour the defect most, with a chemical potential, counted from the element at 0 K, of −1.10 eV for O, in equilibrium with O₂ gas at 1000 K and 1 bar. Under the conditions that favour it least, it costs 4.85 eV more. Where the energy is below zero, the defect would form until it had moved the Fermi level. These energies put the crystal 103 meV per atom above its competing phases of other formulas, so it is taken as level with them, which narrows the chemical potentials' range or fixes them.", "At a charge of −1 the defect can capture a hole from the valence-band top, which frees 3.99 eV. Its luminescence isn't settled, since its levels aren't, so these numbers are only for information. The atoms then move, by 3.3 amu^½ Å in mass-weighted distance, and give 2.61 eV to phonons, so the emission peaks at 1.38 eV. Of that relaxation, 0.36 eV is the correction for the cell's size, mostly for the ions' polarisation beyond it. The motion and its forces are only those within the cell. By the forces that set off that motion, the phonons' mean energy is 46 meV, and so the Huang–Rhys factor is 56. That makes the band 0.82 eV wide at half its height in the cold, and 0.97 eV at 300 K. The two states' parabolas cross 0.18 eV up, which is the classical barrier to capture without light. Any error in HSE06's gap passes into these energies.", "At a charge of −1 and −2 at least one starting structure didn't settle, or rearranged the whole cell, and is left out. That near the valence-band top, and at so high a charge, (+2/+1) may not lie in the gap at all, given the error of the correction for the cell's size."], "on_the_method": {"known_error": "This sort of defect wasn't checked systematically, but donors' levels deeper than 0.1 eV were 0.4 eV from measured ones on average, and anion vacancies' 0.6 eV; formation energies were 0.5 eV off for Schottky and Frenkel pairs, nearly all in halides, and a like calculation of neutral oxygen vacancies was 0.8 eV off."}}, "run_times": {"this_property": ["Our DFT code, r²SCAN single point (16 atoms, 72 k-points): 13 s on 4 vCPUs (Intel Xeon).", "Our DFT code, HSE06 single point with band energies (16 atoms, 36 k-points, bands at 1 k-point): 20 s on 16 vCPUs (Intel Xeon).", "Our DFT code, r²SCAN single point with band energies (16 atoms, 180 k-points, bands at 4 k-points): 17 s on 4 vCPUs (Intel Xeon).", "Our DFT code, r²SCAN DFPT Γ-point phonons, permittivity and Born charges with their ground state (16 atoms, 72 k-points, further k-points of its own for the field's response): 23 s on 16 vCPUs (AMD EPYC).", "pydefect, finite-size charge corrections, 15 runs: 1 to 4 s each on 4 vCPUs (AMD EPYC), summing to 35 s.", "Its runs, timed or not, include those on the perfect crystal, and any on an element, but not those behind its hull of competing phases."]}}